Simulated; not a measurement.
{"formula": "BaTiO3", "space_group": "C222_1", "property": "Bader charges", "method": {"name": "r²SCAN, with Bader's analysis of the density", "program": "our DFT code", "known_error": "In our tests on over 100 crystals, our DFT code's and VASP's mean charges of an element differed by 0.01 e in the median, and by about 0.3 e at most, in perchlorates, where our DFT code's match a calculation with all the electrons."}, "notes": ["Sites are numbered by element in the order of the structure's list, and are given only where an element's atoms differ by 0.05 e or more.", "A Bader charge is not an oxidation state: in a salt it's usually smaller, and in an alloy it also counts how the atoms share the space.", "Our own script averages the atoms' charges, and gives any maximum of the density on a bond between two like atoms of a non-metal or metalloid to those atoms.", "The remaining notes are on the crystal's structure and ground state.", "The crystal lies 6 meV per atom above another structure of this formula, a measured one (COD 9016624) in space group R3m.", "A real form can lie above another if it is made at high pressure or temperature. DFT can also misrank two forms, as r²SCAN puts rutile above anatase, and hcp Co above bcc.", "The gap in r²SCAN is typically 20 to 30% too narrow, by our tests."], "structure": {"cell": {"a": 5.764, "b": 9.914, "c": 13.987}, "sites": [["Ba", "4b", 0, 0.0009, 0.25], ["Ba", "8c", 0.0146, 0.3343, 0.0966], ["Ti", "4a", 0.0271, 0, 0], ["Ti", "8c", 0.0237, 0.3314, 0.8461], ["O", "4b", 0, 0.5208, 0.25], ["O", "8c", 0.0004, 0.1644, 0.9196], ["O", "8c", 0.2244, 0.2557, 0.7532], ["O", "8c", 0.2473, 0.0822, 0.0806], ["O", "8c", 0.2489, 0.0844, 0.4191]], "relaxed_in": "r²SCAN", "starting_structure": "a calculated one from the Materials Project"}, "values": {"mean_charges_e": {"Ba": 1.59, "Ti": 2.29, "O": -1.29}, "charges_of_unlike_sites_e": {"Ti1": 2.32, "Ti2": 2.27}, "mean_basin_volumes_Å3": {"Ba": 21.4, "Ti": 6.9, "O": 12.8}}, "ground_state": {"method": "r²SCAN", "program": "our DFT code", "energy_above_hull_meV_per_atom": 6, "magnetic_order": "none"}, "run_times": {"this_property": ["Our DFT code, r²SCAN single point with Bader charges (30 atoms, 96 k-points): 23 s on 16 vCPUs (AMD EPYC)."]}}